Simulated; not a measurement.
{"title": "Co-reactant's ligand exchange, on α-cristobalite SiO₂(101) with 4.9 single silanols per nm²: first HfCl₄ binds at O–H and loses Cl as HCl; and in this step MeOH replaces the grafted group's Cl with OMe, releasing HCl", "sort": "co-reactant's ligand exchange", "process": "Steps of this sort occur in a co-reactant's half-cycle of atomic layer deposition. These molecules and this surface are one of many combinations that were calculated for comparison, and need not be a working process.", "equation": "O–HfCl₃* + MeOH → O–HfCl₂(OMe)* + HCl", "notation": "A star marks what is bound to the surface. The atoms before a grafted atom count the surface's hydrogens that its ligands have taken, and it may be bonded to more.", "surface": "α-cristobalite SiO₂(101) with 4.9 single silanols per nm², carrying the product of O–H* + HfCl₄ → O–HfCl₃* + HCl. Its Hf atom is bonded to one O and one OH of the face's own", "molecules": ["HfCl₄, hafnium tetrachloride", "MeOH, methanol", "HCl, hydrogen chloride"], "series": [{"series": "on α-cristobalite SiO₂(101) with 4.9 single silanols per nm²: first MCl₄ binds at O–H and loses Cl as HCl; and in this step MeOH replaces the grafted group's Cl with OMe, releasing HCl", "what_changes": "the central atom M", "here": "Hf"}, {"series": "on α-cristobalite SiO₂(101) with 4.9 single silanols per nm²: first HfL₄ binds at O–H and loses L as HL; and in this step MeOH replaces the grafted group's L with OMe, releasing HL", "what_changes": "the ligand L", "here": "Cl"}, {"series": "on α-cristobalite SiO₂(101) with 4.9 single silanols per nm²: first HfCl₄ binds at O–H and loses Cl as HCl; and in this step HY replaces the grafted group's Cl with Y, releasing HCl", "what_changes": "the molecule HY", "here": "MeOH"}], "method": {"slab": "The slab was cut from the bulk crystal, with two sheets of tetrahedra. Its lowest layers are held at the bulk's places, and their cut bonds are capped with H. Its top was annealed with the learned potential PET-MAD-S 1.6, and r²SCAN+rVV10 then chose among several forms. The cell has r²SCAN+rVV10's own lattice constants. For this record DFT relaxed all but the 40 held atoms of the slab's 115 (HfSi₃₂H₁₅O₆₄Cl₃), in a periodic cell of 12.86 by 12.86 Å at 99° (1.63 nm²) that is 27.5 Å high.", "dft": "Plane-wave PAW DFT in our DFT code, with a cutoff of 540 eV (around which the plane waves fade out), the Γ point alone, Gaussian smearing of 0.01 eV and a dipole correction. Each gas is one molecule in a box, at the same cutoff. Structures were converged on r²SCAN+rVV10's own forces, to 0.03 eV/Å unless a doubt says otherwise, by our optimiser, in which a learned potential only chooses the next point. Each energy is then a single point with a search for lower electronic states, magnetic ones included. The values in HSE06-D3(BJ), rev-vdW-DF2, RPBE and ωB97M-V are such single points on r²SCAN+rVV10's structures, and not those methods' own minima or saddles. RPBE has no dispersion term, so can put a state that dispersion binds, as it does a large adsorbed molecule, far too high.", "search": "Paths were searched with the potential PET-MAD (PET-MAD-S 1.6, learned from r²SCAN without spin), with D3(BJ) added. From 8 choices of reacting atoms it relaxed 215 poses with the bonds half made, tried to climb from 33 of them to saddles, and drove the bonds from 20 other starts, and found 18 paths, repeats included. The choices were of these sorts: at the grafted Hf, with the molecule's hydrogen going straight to the Cl; at the grafted Hf, with the molecule's proton passed on by an OH bonded to one Si; at the grafted Hf, with the molecule's proton passed on by an OH bonded to one Hf and one Si. A second learned potential made 167 further searches for saddles and relaxed 200 poses of the adsorbed gas. 4 of the lowest paths were then tried in DFT. The record gives one that runs downhill from the gas if there is one, and otherwise the lowest, preferring those without side reactions. Each saddle has a negative curvature in DFT, and was followed down on both sides. A lower path, or another reaction altogether, may exist. Any barrier between the gas and the path's start wasn't searched for in DFT.", "zero_point_terms": "They are harmonic, from the vibrations of 13 atoms at and around the reacting bonds, with all the others held. Each is for r²SCAN+rVV10's own states, and needn't suit a method whose value is between others.", "warnings": "The optimiser's points go through the program's interface for dynamics, which can warn of a trajectory's energy whenever the search jumps to an unrelated structure. A real change of electronic state at a given structure shows against its single point, and is then listed as a doubt."}, "known_errors": ["This sort of step missed our check against measurements. Against 4 measured apparent activation energies, of silanes with silica's OH and of water with Al–CH₃, with zero-point terms added, r²SCAN+rVV10 was off by 0.27 eV on average (31% of their mean size), and too low in 2. On the same structures the error was 0.26 eV (30%) in HSE06-D3(BJ), 0.28 eV (33%) in rev-vdW-DF2, 0.48 eV (56%) in RPBE. Of 5 differences over 0.3 eV between those cases, r²SCAN+rVV10 had the right sign in 3, and was off by 0.45 eV (55%) on average. One reference was measured in supercritical CO₂, and one is our slope through two measured rates. No barrier of a metal precursor, or on a nitride, was checked. As a rough test of energies, one molecule's ligand exchanges in r²SCAN+rVV10 released this share of a whole cycle's measured heat, which includes the film's condensation: 72% for Al₂O₃.", "In 97 random steps of this kind, searched with one potential, a second search with twice the tries found a path more than 0.1 eV lower, or one with no barrier, in 16, where barriers averaged 0.9 eV. Three slower ones hadn't ended, and neither search can find a mechanism that wasn't among its routes.", "On our structures, mostly of non-metals, VASP's single points repeated 133 of r²SCAN+rVV10's barriers to 0.008 eV on average (1% of their mean size), and 159 reaction energies to 0.012 eV (1%). A finer k-mesh moved such values by under 0.01 eV on average (under 1%), and by 0.17 eV at most.", "Energies are electronic ones, extrapolated to no smearing, with no zero-point, thermal or entropy terms and no spin–orbit coupling. They hold for this slab and coverage, and the slab's size wasn't varied for this case."], "reacting_bonds": {"site_and_mechanism": "at the grafted Hf, with the molecule's hydrogen going straight to the Cl", "bonds_to_form": ["H121–Cl114", "Hf112–O117"], "bonds_to_break": ["O117–H121"], "bonds_free_to_break_or_stay": ["Hf112–Cl114"]}, "outcome": "One saddle was found on the path. The path's largest rise is from the adsorbed complex to the products apart.", "values": [{"quantity": "barrier", "definition": "The energy of the saddle less that of the adsorbed complex. The path itself starts 0.17 eV above the latter, and no barrier between those two was calculated.", "eV": {"r²SCAN+rVV10": 1.05, "HSE06-D3(BJ)": 1.06, "rev-vdW-DF2": 0.96, "RPBE": 0.89, "ωB97M-V": 1.22}, "agreement": "The slab's 4 methods with dispersion span 0.26 eV, or 25% of r²SCAN+rVV10's value.", "zero_point_term_to_add_eV": {"r²SCAN+rVV10": -0.12}}, {"quantity": "saddle's energy from the gas", "definition": "The energy of the saddle less that of the reactants apart. It's negative where the saddle lies below the gas's level.", "eV": {"r²SCAN+rVV10": -0.15, "HSE06-D3(BJ)": -0.04, "rev-vdW-DF2": -0.12, "RPBE": 0.44, "ωB97M-V": 0.02}, "agreement": "The slab's 4 methods with dispersion lie on both sides of zero, and span 0.17 eV, or 113% of r²SCAN+rVV10's value. RPBE, without dispersion, has the opposite sign to r²SCAN+rVV10.", "zero_point_term_to_add_eV": {"r²SCAN+rVV10": -0.04}}, {"quantity": "reverse barrier", "definition": "The energy of the saddle less that of the path's end.", "eV": {"r²SCAN+rVV10": 0.08, "HSE06-D3(BJ)": 0.11, "rev-vdW-DF2": 0.11, "RPBE": 0.22, "ωB97M-V": 0.12}, "agreement": "The slab's 4 methods with dispersion span 0.04 eV.", "zero_point_term_to_add_eV": {"r²SCAN+rVV10": 0.01}}, {"quantity": "largest rise", "definition": "Each method's own largest rise from one state to a later one, between the reactants and the products, among the states that it calculated. In r²SCAN+rVV10 it's from the adsorbed complex to the products apart.", "eV": {"r²SCAN+rVV10": 1.35, "HSE06-D3(BJ)": 1.31, "rev-vdW-DF2": 1.2, "RPBE": 0.89, "ωB97M-V": 1.36}, "agreement": "The slab's 4 methods with dispersion span 0.16 eV, or 12% of r²SCAN+rVV10's value.", "zero_point_term_to_add_eV": {"r²SCAN+rVV10": -0.18}}, {"quantity": "adsorption energy", "definition": "The energy of the adsorbed complex less that of the reactants apart. It's negative where the gas binds, before it reacts. Only places near the reacting sites were searched.", "eV": {"r²SCAN+rVV10": -1.19, "HSE06-D3(BJ)": -1.1, "rev-vdW-DF2": -1.08, "RPBE": -0.45, "ωB97M-V": -1.2}, "agreement": "The slab's 4 methods with dispersion agree on the sign, and span 0.12 eV, or 10% of r²SCAN+rVV10's value. RPBE, without dispersion, has the same sign as r²SCAN+rVV10.", "zero_point_term_to_add_eV": {"r²SCAN+rVV10": 0.08}}, {"quantity": "reaction energy", "definition": "The energy of the products apart less that of the reactants apart. It's negative where the step releases energy. The surface after was relaxed from this path's end, and may not be in its lowest form.", "eV": {"r²SCAN+rVV10": 0.15, "HSE06-D3(BJ)": 0.21, "rev-vdW-DF2": 0.12, "RPBE": 0.19, "ωB97M-V": 0.17}, "agreement": "The slab's 4 methods with dispersion agree on the sign, and span 0.09 eV, or 60% of r²SCAN+rVV10's value. RPBE, without dispersion, has the same sign as r²SCAN+rVV10.", "zero_point_term_to_add_eV": {"r²SCAN+rVV10": -0.11}}, {"quantity": "reaction energy to the lowest product found", "definition": "The same equation's energy, to the lowest product of a separate search over sites and conformers, which a learned potential proposed and DFT relaxed. No path to that product was calculated. This case's series take this value. Its route or site, before it relaxed: at the grafted Hf, with the molecule's proton passed on by an OH bonded to one Si. In it O105 is bonded to H121 and Si82; Hf112 is bonded to O98, O117, Cl113, O104 and Cl114; O117 is bonded to C116 and Hf112; H121 is bonded to O105.", "eV": {"r²SCAN+rVV10": 0.03, "HSE06-D3(BJ)": 0.09, "rev-vdW-DF2": 0.0, "RPBE": 0.18, "ωB97M-V": 0.03}, "agreement": "The slab's 4 methods with dispersion span 0.09 eV."}, {"quantity": "reaction energy before anything leaves", "definition": "The energy of the path's end less that of the reactants apart.", "eV": {"r²SCAN+rVV10": -0.23, "HSE06-D3(BJ)": -0.15, "rev-vdW-DF2": -0.23, "RPBE": 0.23, "ωB97M-V": -0.11}, "agreement": "The slab's 4 methods with dispersion agree on the sign, and span 0.12 eV, or 52% of r²SCAN+rVV10's value. RPBE, without dispersion, has the opposite sign to r²SCAN+rVV10.", "zero_point_term_to_add_eV": {"r²SCAN+rVV10": -0.05}}, {"quantity": "desorption energy of what leaves", "definition": "The energy of the products apart less that of the path's end. It includes the surface's relaxation afterwards, and no barrier to it was searched for.", "eV": {"r²SCAN+rVV10": 0.38, "HSE06-D3(BJ)": 0.36, "rev-vdW-DF2": 0.35, "RPBE": -0.04, "ωB97M-V": 0.27}, "agreement": "The slab's 4 methods with dispersion agree on the sign, and span 0.11 eV, or 29% of r²SCAN+rVV10's value. RPBE, without dispersion, has the opposite sign to r²SCAN+rVV10.", "zero_point_term_to_add_eV": {"r²SCAN+rVV10": -0.05}}], "rate_constants": {"about": "log₁₀ of rates in s⁻¹ over one saddle at one site, by harmonic transition-state theory. Each takes its method's energies, and r²SCAN+rVV10's quantum vibrations of the atoms that the zero-point terms cover, with those under 50 cm⁻¹ raised to that. The spread is that of the methods with dispersion. It isn't the whole error, since tunnelling, other paths, anharmonic motion and the other atoms' entropy are left out. None is given where a barrier is too low for the theory, or from a molecule that the method binds by under 3kT. They haven't been checked against measurements, and aren't rates of growth or etching.", "tables": [{"of": "From the gas over the saddle. It's for a free site and an ideal gas at 1 Torr, and holds while adsorbed molecules mostly desorb again. None is given where they would mostly fill the site. The products lie above this saddle, so the whole step can be far slower.", "rates": [{"celsius": 200, "log10_per_second": {"r²SCAN+rVV10": null, "HSE06-D3(BJ)": 1.6, "rev-vdW-DF2": 2.5, "RPBE": -3.5, "ωB97M-V": null}}, {"celsius": 300, "log10_per_second": {"r²SCAN+rVV10": 2.4, "HSE06-D3(BJ)": 1.4, "rev-vdW-DF2": 2.2, "RPBE": -2.8, "ωB97M-V": 0.9}, "spread_in_decades": 1.5}, {"celsius": 400, "log10_per_second": {"r²SCAN+rVV10": 2.2, "HSE06-D3(BJ)": 1.4, "rev-vdW-DF2": 2.0, "RPBE": -2.2, "ωB97M-V": 0.9}, "spread_in_decades": 1.3}]}, {"of": "From the adsorbed complex over the saddle. The molecule can desorb instead, so this doesn't rank gases by how readily they react. The products lie above this saddle, so the whole step can be far slower.", "rates": [{"celsius": 100, "log10_per_second": {"r²SCAN+rVV10": 0.0, "HSE06-D3(BJ)": -0.2, "rev-vdW-DF2": 1.2, "RPBE": 2.1, "ωB97M-V": -2.3}, "spread_in_decades": 3.5}, {"celsius": 200, "log10_per_second": {"r²SCAN+rVV10": 2.7, "HSE06-D3(BJ)": 2.5, "rev-vdW-DF2": 3.6, "RPBE": 4.3, "ωB97M-V": 0.9}, "spread_in_decades": 2.7}, {"celsius": 300, "log10_per_second": {"r²SCAN+rVV10": 4.4, "HSE06-D3(BJ)": 4.3, "rev-vdW-DF2": 5.2, "RPBE": 5.8, "ωB97M-V": 2.9}, "spread_in_decades": 2.3}, {"celsius": 400, "log10_per_second": {"r²SCAN+rVV10": 5.6, "HSE06-D3(BJ)": 5.5, "rev-vdW-DF2": 6.3, "RPBE": 6.8, "ωB97M-V": 4.3}, "spread_in_decades": 2.0}]}, {"of": "Backwards from the path's end over the saddle. The molecule can desorb instead, so this doesn't rank gases by how readily they react.", "rates": [{"celsius": 100, "log10_per_second": {"r²SCAN+rVV10": 10.4, "HSE06-D3(BJ)": 10.0, "rev-vdW-DF2": 10.0, "RPBE": null, "ωB97M-V": 9.8}, "spread_in_decades": 0.6}, {"celsius": 200, "log10_per_second": {"r²SCAN+rVV10": 10.6, "HSE06-D3(BJ)": 10.3, "rev-vdW-DF2": 10.3, "RPBE": null, "ωB97M-V": 10.1}, "spread_in_decades": 0.5}, {"celsius": 300, "log10_per_second": {"r²SCAN+rVV10": 10.7, "HSE06-D3(BJ)": 10.5, "rev-vdW-DF2": 10.5, "RPBE": null, "ωB97M-V": 10.3}, "spread_in_decades": 0.4}, {"celsius": 400, "log10_per_second": {"r²SCAN+rVV10": 10.8, "HSE06-D3(BJ)": 10.6, "rev-vdW-DF2": 10.6, "RPBE": null, "ωB97M-V": 10.5}, "spread_in_decades": 0.3}]}]}, "states": {"about": "All of these are r²SCAN+rVV10's, unless a key names another method. An atom's number is its place in the cell, and a bonded neighbour is any atom within about 1.3 times the sum of the covalent radii, which at a saddle can be a mere contact. Energies count from the surface before the step, with any arriving gas far away. An imaginary wavenumber is from DFT's curvature along a direction that the optimiser's model gave, so its size is a lower limit. Stiff vibrations are the harmonic ones above 1300 cm⁻¹, of the atoms around the reacting bonds alone. A slab's gap and edges are those of the whole thin slab at its k-points, surface states and underside included, so they aren't the material's own. Where a molecule has no bound empty level, its LUMO is a state of its box. The dipole is the whole cell's, and is positive where its positive end is on top.", "in_order": [{"state": "the surface before the step", "is": "a minimum", "lengths_Å": {"Hf112–Cl114": 2.36}, "stiff_vibrations_per_cm": [3567], "bonded_neighbours_Å": {"Hf112": "O98 1.92, O104 2.35, Cl113 2.33, Cl114 2.36, Cl115 2.38", "Cl114": "Hf112 2.36"}, "bader_charges_e": {"Hf112": 2.54, "Cl114": -0.65}, "gap_eV": {"r²SCAN+rVV10": 5.37, "HSE06-D3(BJ)": 6.35}, "band_edges_from_the_vacuum_eV": {"r²SCAN+rVV10": {"highest_filled": -8.23, "lowest_empty": -2.86}, "HSE06-D3(BJ)": {"highest_filled": -8.85, "lowest_empty": -2.5}}, "dipole_e_Å": -0.46}, {"state": "the arriving gas", "is": "a molecule of CH₄O", "lengths_Å": {"O117–H121": 0.96}, "stiff_vibrations_per_cm": [1376, 1474, 1495, 1508, 2990, 3036, 3114, 3831], "bonded_neighbours_Å": {"O117": "H121 0.96, C116 1.42", "H121": "O117 0.96"}, "bader_charges_e": {"O117": -1.11, "H121": 0.56}, "homo_lumo_gap_eV": {"r²SCAN+rVV10": 6.43, "HSE06-D3(BJ)": 7.07}}, {"state": "the adsorbed complex", "is": "a minimum off the path, the lowest that was found with the gas whole, which may lie at another site", "energy_eV": -1.19, "lengths_Å": {"O117–H121": 0.99, "O117–Hf112": 2.24, "H121–O97": 1.66}, "bonded_neighbours_Å": {"O97": "H101 0.97, Si73 1.64", "Hf112": "O98 1.97, O117 2.24, O104 2.39, Cl113 2.33, Cl115 2.40, Cl114 2.45", "O117": "H121 0.99, C116 1.45, Hf112 2.24", "H121": "O117 0.99"}, "bader_charges_e": {"O97": -1.46, "Hf112": 2.61, "O117": -1.22, "H121": 0.65, "sum over the atoms from the gas": 0.04}, "gap_eV": {"r²SCAN+rVV10": 5.21, "HSE06-D3(BJ)": 6.26}, "dipole_e_Å": -0.58}, {"state": "the path's start", "is": "a minimum", "energy_eV": -1.03, "lengths_Å": {"H121–Cl114": 2.46, "Hf112–O117": 2.28, "O117–H121": 0.97, "Hf112–Cl114": 2.46}}, {"state": "the saddle", "is": "a saddle", "energy_eV": -0.15, "lengths_Å": {"H121–Cl114": 1.59, "Hf112–O117": 2.04, "O117–H121": 1.15, "Hf112–Cl114": 3.67}, "angles_deg": {"O117–H121–Cl114": 165, "Hf112–Cl114–H121": 39, "H121–O117–Hf112": 107, "Cl114–Hf112–O117": 47}, "imaginary_wavenumber_per_cm": 80, "stiff_vibrations_per_cm": [1422, 1488, 1499, 1509, 3036, 3126, 3143, 3414], "bonded_neighbours_Å": {"Hf112": "O98 1.92, O117 2.04, O104 2.32, Cl113 2.33, Cl115 2.36", "Cl114": "H121 1.59", "O117": "H121 1.15, C116 1.44, Hf112 2.04", "H121": "O117 1.15, Cl114 1.59"}, "bader_charges_e": {"Hf112": 2.61, "Cl114": -0.66, "O117": -1.21, "H121": 0.56}, "gap_eV": {"r²SCAN+rVV10": 4.73, "HSE06-D3(BJ)": 5.72}, "dipole_e_Å": -0.14}, {"state": "the path's end", "is": "a minimum", "energy_eV": -0.23, "lengths_Å": {"H121–Cl114": 1.36, "Hf112–O117": 1.96, "O117–H121": 1.53, "Hf112–Cl114": 4.32}, "stiff_vibrations_per_cm": [1475, 1489, 1497, 1935, 3010, 3093, 3109, 3539], "bonded_neighbours_Å": {"Hf112": "O98 1.93, O117 1.96, O104 2.35, Cl113 2.34, Cl115 2.39", "Cl114": "H121 1.36", "O117": "C116 1.43, Hf112 1.96", "H121": "Cl114 1.36"}, "bader_charges_e": {"Hf112": 2.6, "Cl114": -0.48, "O117": -1.2, "H121": 0.44}, "gap_eV": {"r²SCAN+rVV10": 5.73, "HSE06-D3(BJ)": 6.77}, "dipole_e_Å": -0.18}, {"state": "the surface after the step", "is": "a minimum", "lengths_Å": {"Hf112–O117": 1.95}, "stiff_vibrations_per_cm": [1479, 1492, 1501, 3014, 3096, 3101, 3725], "bonded_neighbours_Å": {"Hf112": "O98 1.93, O117 1.95, O104 2.34, Cl113 2.34, Cl115 2.40", "O117": "C116 1.43, Hf112 1.95"}, "bader_charges_e": {"Hf112": 2.59, "O117": -1.23}, "gap_eV": {"r²SCAN+rVV10": 5.68, "HSE06-D3(BJ)": 6.73}, "band_edges_from_the_vacuum_eV": {"r²SCAN+rVV10": {"highest_filled": -7.94, "lowest_empty": -2.25}, "HSE06-D3(BJ)": {"highest_filled": -8.61, "lowest_empty": -1.89}}, "dipole_e_Å": -0.19}, {"state": "the leaving gas", "is": "a molecule of HCl", "lengths_Å": {"H121–Cl114": 1.28}, "stiff_vibrations_per_cm": [2974], "bonded_neighbours_Å": {"Cl114": "H121 1.28", "H121": "Cl114 1.28"}, "bader_charges_e": {"Cl114": -0.29, "H121": 0.29}, "homo_lumo_gap_eV": {"r²SCAN+rVV10": 7.77, "HSE06-D3(BJ)": 8.29}}]}, "structures": {"about": "Positions in Å of the reacting groups and the atoms that hold them, with the vacuum along +z. The slab is periodic in its plane, so two bonded atoms may be printed a cell apart. The minima and saddles are r²SCAN+rVV10's.", "the path's start": "O98 1.66 11.25 13.84; O104 4.67 11.29 14.06; Hf112 2.75 11.42 15.43; Cl113 1.07 11.74 17.02; Cl114 2.93 8.99 15.79; Cl115 3.47 13.73 15.47; C116 5.76 11.81 17.05; O117 4.45 11.20 16.93; H118 6.46 11.31 16.39; H119 5.64 12.85 16.76; H120 6.08 11.74 18.09; H121 4.49 10.27 17.20", "the saddle": "O98 1.70 11.17 13.85; O104 4.69 11.33 14.05; Hf112 2.80 11.53 15.38; Cl113 1.12 11.63 16.99; Cl114 2.64 7.87 15.60; Cl115 3.59 13.74 15.62; C116 5.32 10.03 16.75; O117 3.93 10.15 16.38; H118 5.82 9.36 16.06; H119 5.77 11.02 16.71; H120 5.37 9.64 17.77; H121 3.43 9.12 16.21", "the path's end": "O98 1.66 11.18 13.84; O104 4.69 11.39 14.09; Hf112 2.74 11.69 15.36; Cl113 1.01 12.05 16.90; Cl114 2.79 7.39 15.80; Cl115 3.71 13.86 15.59; C116 4.77 10.00 16.97; O117 3.55 10.13 16.23; H118 5.41 9.26 16.48; H119 5.30 10.95 17.02; H120 4.54 9.66 17.98; H121 3.02 8.71 16.06"}, "run_times": ["search for the lowest product with the learned potential PET-MAD and D3(BJ), 2 runs (117 to 121 atoms): 749 to 812 s each on 16 vCPUs (AMD EPYC).", "first guesses at the step's saddles with the learned potential PET-MAD and D3(BJ), 2 runs (117 to 121 atoms): 359 s each on 16 vCPUs (AMD EPYC, Intel Xeon).", "relaxations with a learned potential, and not DFT, 3 runs (115 to 121 atoms): 37 to 51 s each on one shared H100.", "checks of the proposed structures with the learned potential PET-MAD and D3(BJ), 3 runs (117 to 121 atoms): 31 to 339 s each on 8 vCPUs (AMD EPYC, Intel Xeon).", "r²SCAN+rVV10 relaxation in our DFT code, with the learned potential PET-MAD choosing the steps, 15 runs (112 to 121 atoms): 25 to 221 s each on 16 vCPUs (AMD EPYC, AMD EPYC 9755, Intel Xeon).", "r²SCAN+rVV10 single point in our DFT code, with a search for lower electronic states, 18 runs (112 to 121 atoms): 40 to 263 s each on 16 vCPUs (AMD EPYC, Intel Xeon).", "r²SCAN+rVV10 relaxation of a molecule in our DFT code, with the learned potential PET-MAD choosing the steps, 3 runs (2 to 6 atoms): 16 to 26 s each on 8 vCPUs (AMD EPYC, AMD EPYC 9755).", "r²SCAN+rVV10 single point of a molecule in our DFT code, with a search for lower electronic states, 3 runs (2 to 6 atoms): 18 to 31 s each on 8 vCPUs (AMD EPYC, AMD EPYC 9755).", "search for the step's paths with the learned potential PET-MAD and D3(BJ) (121 atoms): 3,414 s on 16 vCPUs (Intel Xeon).", "searches for saddles and their ends with a learned potential, and not DFT, 3 runs (121 atoms): 14 to 283 s each on one shared H100.", "turning groups about their bonds, with no energies: 2 s on 4 vCPUs (AMD EPYC).", "r²SCAN+rVV10 search for saddles and their ends in our DFT code, with the learned potential PET-MAD choosing the steps (121 atoms): 2,860 s on 16 vCPUs (AMD EPYC 9755).", "rev-vdW-DF2 single point in our DFT code, with a search for lower electronic states, 2 runs (115 to 119 atoms): 46 to 70 s each on 16 vCPUs (AMD EPYC, Intel Xeon).", "RPBE single point in our DFT code, with a search for lower electronic states, 2 runs (115 to 119 atoms): 41 s each on 16 vCPUs (AMD EPYC, Intel Xeon).", "HSE06-D3(BJ) single point in our DFT code, with a search for lower electronic states (119 atoms): 224 s on 16 vCPUs (AMD EPYC).", "a run of our DFT code that needed more memory (119 atoms): 417 s on 16 vCPUs (AMD EPYC).", "ωB97M-V single point in our DFT code, with a search for lower electronic states (119 atoms): 639 s on 32 vCPUs (AMD EPYC).", "rev-vdW-DF2 single point of a molecule in our DFT code, with a search for lower electronic states, 2 runs (2 to 6 atoms): 13 to 16 s each on 8 vCPUs (AMD EPYC, AMD EPYC 9755).", "RPBE single point of a molecule in our DFT code, with a search for lower electronic states, 2 runs (2 to 6 atoms): 7 to 8 s each on 8 vCPUs (AMD EPYC, AMD EPYC 9755).", "HSE06-D3(BJ) single point of a molecule in our DFT code, with a search for lower electronic states, 2 runs (2 to 6 atoms): 14 to 21 s each on 8 vCPUs (AMD EPYC, AMD EPYC 9755).", "ωB97M-V single point of a molecule in our DFT code, with a search for lower electronic states, 2 runs (2 to 6 atoms): 65 to 165 s each on 8 vCPUs (AMD EPYC 9755, Intel Xeon).", "HSE06-D3(BJ) single point in our DFT code, with a search for lower electronic states (115 atoms): 17 s on one H200.", "ωB97M-V single point in our DFT code, with a search for lower electronic states (115 atoms): 38 s on one H200.", "rev-vdW-DF2 single points on 4 structures in our DFT code, with a search for lower electronic states (121 atoms): 270 s on 16 vCPUs (Intel Xeon).", "RPBE single points on 4 structures in our DFT code, with a search for lower electronic states (121 atoms): 266 s on 16 vCPUs (AMD EPYC 9755).", "HSE06-D3(BJ) single points on 4 structures in our DFT code, with a search for lower electronic states (121 atoms): 1,121 s on 16 vCPUs (Intel Xeon).", "ωB97M-V single points on 4 structures in our DFT code, with a search for lower electronic states (121 atoms): 3,079 s on 16 vCPUs (AMD EPYC).", "r²SCAN+rVV10 force constants by finite differences in our DFT code, 5 runs (115 to 121 atoms): 521 to 1,664 s each on 16 vCPUs (AMD EPYC, AMD EPYC 9755, Intel Xeon).", "r²SCAN+rVV10 force constants by finite differences in our DFT code, 2 runs (2 to 6 atoms): 51 to 66 s each on 8 vCPUs (AMD EPYC, AMD EPYC 9755)."]}